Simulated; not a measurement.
{"formula": "Zr3NbRu2", "space_group": "P4/mmm", "property": "relaxed structure and formation energy", "method": {"name": "r²SCAN", "program": "dft", "known_error": "On alloys and other crystals with few anions or none in our tests, it missed measured formation enthalpies by 0.05 eV per atom and volumes by 1.5% on average. Its competing phases and elements may have used any of our builds. Put on one zero, their energies agreed within 0.13 meV per atom in nine of ten, but about one magnetic run in fifty ended in another state."}, "notes": ["A learned potential took the relaxation's first steps, and DFT finished it. No distortion of lower symmetry was looked for, except any that an order of spins or orbitals brings, so the crystal may be unstable against one.", "The hull is built from a list of measured and predicted phases of these elements, in the same method. Most of those were relaxed by a learned potential and then loosely by DFT, which in a few left the potential's cell as it was.", "In our tests the cohesive energies of 22 transition metals missed by 0.4 eV per atom on average, and a compound carries its elements' errors in proportion.", "The states at the Fermi level are averaged over about 0.1 eV.", "A label such as Zr1 counts that element's sites, in the structure's order.", "The formation energy is relative to ω-Zr (lower in r²SCAN than its usual form), bcc Nb and hcp Ru.", "Our list of phases has no other structure of this formula, so none was compared."], "structure": {"cell": {"a": 3.265, "c": 10.307}, "sites": [["Zr", "1a", 0, 0, 0], ["Zr", "2g", 0, 0, 0.3162], ["Nb", "1d", 0.5, 0.5, 0.5], ["Ru", "2h", 0.5, 0.5, 0.1574]], "relaxed_in": "r²SCAN", "before_relaxation": {"source": "a calculated one from the Alexandria database", "space_group": "P4/mmm", "cell": {"a": 3.283, "c": 10.326}, "sites": [["Zr", "1a", 0, 0, 0], ["Zr", "2g", 0, 0, 0.3175], ["Nb", "1d", 0.5, 0.5, 0.5], ["Ru", "2h", 0.5, 0.5, 0.1579]]}}, "values": {"formation_energy_eV_per_atom": -0.432, "energy_above_hull_meV_per_atom": 48, "cohesive_energy_eV_per_atom": 6.45, "band_gap_eV": 0.0, "states_at_fermi_level_per_eV_per_atom": 0.64, "unenhanced_sommerfeld_coefficient_mJ_per_K2_per_mol_of_atoms": 1.51, "density_g_per_cm3": 8.59, "volume_Å3_per_atom": 18.31, "magnetic_order": "none", "dimensions_of_bonding": 3, "is_polar": false, "nearest_neighbours_Å": {"Zr–Ru": 2.82, "Zr–Nb": 2.99}, "neighbours": {"Zr1": "8 Ru at 2.82 Å and 6 Zr (2 at 3.26 and 4 at 3.27 Å)", "Zr2": "4 Ru at 2.83 Å, 4 Nb at 2.99 Å and 6 Zr (1 at 3.26, 4 at 3.27 and 1 at 3.79 Å)", "Nb": "8 Zr at 2.99 Å and 4 Nb at 3.27 Å", "Ru": "8 Zr (4 at 2.82 and 4 at 2.83 Å) and 5 Ru (1 at 3.25 and 4 at 3.27 Å)"}, "shortest_distances_of_other_pairs_Å": {"Nb–Ru": 3.53}, "lowest_mixture_of_other_formulas": [{"formula": "ZrRu", "space_group": "Pm-3m", "share_of_atoms": 0.667, "formation_energy_eV_per_atom": -0.72, "structure_is_from": "the Materials Project"}, {"formula": "Nb", "share_of_atoms": 0.167}, {"formula": "Zr", "share_of_atoms": 0.167}], "energy_above_that_mixture_meV_per_atom": 48}, "notes_on_the_results": {"notes": ["No lower state came from starting with parallel or opposed spins."]}, "run_times": {"relaxation_and_ground_state": ["The learned potential PET-MAD, first guess at the structure, which DFT may not use (6 atoms): 15 s on 4 vCPUs (AMD EPYC).", "r²SCAN single point, 10 runs: from 6 s (6 atoms, 288 k-points, light settings) to 22 s (12 atoms, 144 k-points, spin-polarised, light settings) on 4 vCPUs (AMD EPYC), summing to 2.4 min.", "r²SCAN relaxation (6 atoms, 324 k-points, 5 steps): 16 s on 4 vCPUs (AMD EPYC).", "r²SCAN single point with band energies (6 atoms, 392 k-points, bands at 196 k-points): 19 s on 4 vCPUs (AMD EPYC).", "Together these used 13 vCPU-minutes."]}}